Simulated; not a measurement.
{"formula": "Cs4Pm3BiS8", "space_group": "R-3m", "property": "effective masses", "method": {"name": "r²SCAN+rVV10 without spin–orbit coupling or phonons, as the bare bands' conductivity masses, averaged over each edge's carriers at 300 K", "program": "Our DFT code and BoltzTraP2 26.3.1", "known_error": "We have no test with 4f electrons in the core, and in our tests against HSE06 with spin–orbit coupling, r²SCAN's mean masses were 8% off for the electrons of 12 semiconductors and 13% off for the holes of nine, which were mostly too light."}, "notes": ["A carrier's mass is the harmonic mean over directions.", "The distance to the next band is the least at one k-point, among the states within 0.1 eV of the edge.", "Spin–orbit coupling on its heavy atoms can change the masses markedly.", "Real 4f levels, which are left out, can lie within the gap, and then take the place of a band edge.", "The calculated cell is nearly 4 copies of a smaller one. That folds the bands, so the next band can be the same one, brought from another wavevector.", "The remaining notes are on the crystal's structure and ground state.", "Pm is calculated as trivalent, with its 4f electrons held in the core, so their moment and levels are left out. Its PAW file is pslibrary's, regenerated with an added f projector that was set by agreement with VASP.", "The gap in r²SCAN+rVV10 is usually too narrow, but the 4f levels that are left out, above all Pr's and Tb's, can really lie inside a wide gap, and make the real one narrower still.", "The ground state's values with spin–orbit coupling are our DFT code's without it, plus the changes that VASP finds in r²SCAN, since our DFT code can't add it with our PAW files that hold 4f electrons in the core."], "values": {"electron_mass_mₑ": 0.58, "electron_masses_by_direction_mₑ": {"in the ab plane": 0.55, "along c": 0.64}, "electron_density_of_states_mass_mₑ": 0.92, "effective_density_of_conduction_states_at_300_K_per_cm3": 2.2e+19, "distance_to_the_next_conduction_band_eV": 0.0, "hole_mass_mₑ": 1.3, "hole_masses_by_direction_mₑ": {"in the ab plane": 1.0, "along c": 4.1}, "hole_density_of_states_mass_mₑ": 5.0, "effective_density_of_valence_states_at_300_K_per_cm3": 2.8e+20, "distance_to_the_next_valence_band_eV": 0.27}, "structure": {"cell": {"a": 8.346, "c": 24.122}, "sites": [["Cs", "3a", 0, 0, 0], ["Cs", "9e", 0.5, 0, 0], ["Pm", "9d", 0.5, 0, 0.5], ["Bi", "3b", 0, 0, 0.5], ["S", "6c", 0, 0, 0.2292], ["S", "18h", 0.1662, 0.8338, 0.1038]], "relaxed_in": "r²SCAN+rVV10", "starting_structure": "a calculated one from the Alexandria database"}, "ground_state": {"method": "r²SCAN+rVV10", "program": "our DFT code", "energy_above_hull_meV_per_atom": 0, "magnetic_order_without_4f_moments": "none"}, "notes_on_the_results": {"notes": ["Two bands meet at the conduction bottom, to within 5 meV."]}, "run_times": {"this_property": ["Our DFT code, r²SCAN+rVV10 single point with band energies, 6 runs (16 atoms, 25 k-points): from 5 s (bands at 17 k-points) to 52 s (bands at 320 k-points) on 16 vCPUs (Intel Xeon), summing to 3.3 min.", "BoltzTraP2, band interpolation and Boltzmann transport (16 atoms, 7 bands, 602 irreducible k-points): 10 s on 4 vCPUs (AMD EPYC).", "Together these used 53 vCPU-minutes."]}}